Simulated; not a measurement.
{"series": "Scattering at Ir(100), with one point defect in a cell", "what_changes": "the defect", "about": "These values are gathered from the members' own records, and the series may have further members that aren't given here. A pair of members is compared in the methods that have both. The methods disagree on it if two put it in opposite orders, each by more than any stated margin, and it's otherwise too close to tell if one is within that margin. Signs are counted likewise. A percentage is null where the mean size is within the margin. Agreement between methods doesn't show that they're right.", "quantities": [{"quantity": "drift_lost", "methods_and_checks": ["Plane-wave PAW DFT in the DFT code gave the probabilities with which the face reflects each Bloch state at the Fermi level of a half-infinite crystal into each other one. Boltzmann's equation then gave what that costs a current along the face, with the crystal's own band velocities and one mean free path for all states. Nothing is fitted. Structures were relaxed in r²SCAN (with rVV10 under a sheet), in cells about 1 nm wide, but for steps and ordered layers. A learned potential first relaxed any defects and roughness, and annealed or melted any cover that was laid at random, which may have ordered. All methods share those structures. Faces and their endings were chosen by their geometry, and not by their energies. drift_lost is 0 for a face that keeps every electron's velocity along it, and 1 for a diffuse one, and it passes 1 where electrons are turned back. One minus it is the specularity that gives a thick film the same resistivity under Fuchs' boundary condition on this crystal's own Fermi surface. That isn't the one that the free-electron formula would fit, nor the share that keeps its wavevector. The added resistivity times the thickness is for one such face on a film that is much thicker than the mean free path, and doesn't depend on that path. Both are means over the current's directions in the face, unless one is named. A point defect's cross-section is the rise in drift_lost over the flat bare face's, times the area for each defect. The atoms are frozen. Left out are roughness on scales beyond the cell, any conduction by surface states or by a covering layer itself, collisions while an electron lingers at the face, and a thin film's own quantised bands. This method missed its lab check. The main method differed from 14 measured rises in resistivity of thin single-crystal films, of 6 elemental metals, by a factor of 1.8 on average (all too low), with a guessed roughness or cover and the other face diffuse. In the one magnet it was over fourfold too low. It differed from 12 measured effects of covering or roughening a face by a factor of 2.0 on average, and on differences between one metal's covers did hardly better than predicting none. Nearly all of those measurements are from one laboratory. No compound has a firm check. Earlier calculations of scattering at faces missed too. For adsorbates in eight small cells, a cutoff of 570 eV, a thicker slab and a denser self-consistent mesh each moved drift_lost by at most 1.5%, four times the summed k-points by at most 3% (but one bare face's by 7%), and a deeper and finer relaxation by at most 6%. Cells 1.5 times as wide moved it by at most 3% for four rough faces and by +13% for an oxidised one, and raised four lone adsorbates' cross-sections by 0 to 23%. A smearing of 0.2 eV can itself change a face's reflections. Quantum wave packets, in tight-binding models fitted to DFT, were run on wide unrelaxed films 4 to 10 nm thick, with a lifetime of 15 fs. Their rise over the bulk's resistivity was the following multiple of this model's for the same finite film: 1.07 to 1.4 for rough Cu(111) and Cu(100), 1.4 to 1.6 for rough Rh(111), 1.6 to 2.4 for rough Mo(100), 0.8 to 0.9 for flat Cu(111), 1.2 to 1.3 for flat Rh(111), and 1.6 to 1.9 for flat Mo(100). On flat Cu(100) they gave a rise of 2 to 4%, where this model gives under 0.5%."], "members": [{"member": "flat and bare", "r²SCAN": 0.267, "PBEsol": 0.263, "LAK": 0.266, "PBEsol+SOC": 0.269}, {"member": "one adsorbed Al in the cell", "note": "It has one in each 118 Å².", "r²SCAN": 0.385, "PBEsol": 0.377, "LAK": 0.377, "PBEsol+SOC": 0.4}, {"member": "one adsorbed C in the cell", "note": "It has one in each 118 Å².", "r²SCAN": 0.422, "PBEsol": 0.418, "LAK": 0.416, "PBEsol+SOC": 0.438}, {"member": "one adsorbed Cl in the cell", "note": "It has one in each 118 Å².", "r²SCAN": 0.412, "PBEsol": 0.413, "LAK": 0.411, "PBEsol+SOC": 0.429}, {"member": "one adsorbed Co in the cell"}, {"member": "one adsorbed F in the cell", "note": "It has one in each 118 Å².", "r²SCAN": 0.383, "PBEsol": 0.382, "LAK": 0.38, "PBEsol+SOC": 0.398}, {"member": "one adsorbed H in the cell", "note": "It has one in each 118 Å².", "r²SCAN": 0.32, "PBEsol": 0.312, "LAK": 0.316, "PBEsol+SOC": 0.325}, {"member": "one adsorbed Ir in the cell", "note": "It has one in each 118 Å².", "r²SCAN": 0.491, "PBEsol": 0.495, "LAK": 0.49, "PBEsol+SOC": 0.514}, {"member": "one adsorbed N in the cell", "note": "It has one in each 118 Å².", "r²SCAN": 0.442, "PBEsol": 0.44, "LAK": 0.437, "PBEsol+SOC": 0.472}, {"member": "one adsorbed O in the cell", "note": "It has one in each 118 Å².", "r²SCAN": 0.444, "PBEsol": 0.438, "LAK": 0.442, "PBEsol+SOC": 0.463}, {"member": "one adsorbed Ru in the cell", "note": "It has one in each 118 Å².", "r²SCAN": 0.532, "PBEsol": 0.539, "LAK": 0.525, "PBEsol+SOC": 0.553}, {"member": "one adsorbed S in the cell", "note": "It has one in each 118 Å².", "r²SCAN": 0.45, "PBEsol": 0.457, "LAK": 0.45, "PBEsol+SOC": 0.479}, {"member": "one adsorbed Si in the cell", "note": "It has one in each 118 Å².", "r²SCAN": 0.419, "PBEsol": 0.418, "LAK": 0.411, "PBEsol+SOC": 0.441}, {"member": "one adsorbed Ta in the cell", "note": "It has one in each 118 Å².", "r²SCAN": 0.45, "PBEsol": 0.447, "LAK": 0.447, "PBEsol+SOC": 0.476}, {"member": "one adsorbed Ti in the cell", "note": "It has one in each 118 Å².", "r²SCAN": 0.428, "PBEsol": 0.426, "LAK": 0.425, "PBEsol+SOC": 0.455}, {"member": "one of its outermost Ir atoms missing from the cell", "note": "It has one in each 118 Å².", "r²SCAN": 0.529, "PBEsol": 0.521, "LAK": 0.529, "PBEsol+SOC": 0.539}]}]}